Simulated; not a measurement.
{"formula": "CuNi2AsO6", "space_group": "P1", "property": "orbital make-up of the electronic states", "method": {"name": "r²SCAN+U (U = 3 eV on Cu and 2.4 eV on Ni), with Löwdin's projections of the states", "program": "our DFT code", "known_error": "In our tests on eleven compounds of Cr to Ni, VASP's U, which acts on other orbitals than our DFT code's, gave the d states 1 to 9 points more of the valence edge, in one made the lowest empty state another band's, and moved the d states' centre up by up to 0.4 eV and the anion's p down by up to 0.6 in the five where those were compared, while another choice of orbitals often changes a share by 10 to 60% of itself."}, "notes": ["Our DFT code projects the states on free atoms' orbitals, made orthogonal by Löwdin's method, and our own script averages over energy, so counts and shares are approximate.", "A shell's centre is the mean energy of the middle 80% of its filled states, over all its element's atoms, and its marks are the means around their 10% and 90% points. Its count includes its share of the bonds, so a formally empty shell has one too.", "What a shell has below the lowest energy that is counted, as in the 2s bands of N, O and F, is left out, so its count can be short.", "Energies are from the valence-band top, and states are counted down to −12 eV, or −17 for As 4s. A shell may have gaps between its marks, so its centre is a mean and needn't be a level. Weight in a distant band can pull a mark far out, and the centre too.", "The U lowers the filled states of the shell that it acts on and raises the empty ones, so these figures depend on its size.", "The shares of the highest filled and the lowest empty state are means over any states that are degenerate with them. Those within 0.3 eV can differ, since a flatter band nearby can outweigh that state.", "The rest of the states lies in shells that aren't named, such as most elements' outer s, or in no orbital, as between the atoms. Most metals' empty p shells aren't projected on, so their neighbours' counts and shares take in part of that weight.", "The remaining notes are on the crystal's structure and ground state.", "In our tests on ten oxides and oxychlorides of divalent Cu, the gap in r²SCAN with a U missed measured ones by 0.4 eV on average, and was from 1.0 too narrow to 0.4 too wide.", "r²SCAN+U can choose the wrong magnetic order, or give one to a crystal that really has none.", "Where Cu is beyond divalent, the gap and the moments can be false: r²SCAN with a U gave both to LaCuO₃, whose films are paramagnetic metals (Wang et al., arXiv:2504.07369, 2025)."], "caution": "The crystal's structure or ground state is in some doubt; see the notes after the results.", "structure": {"cell": {"a": 4.814, "b": 5.013, "c": 5.224, "alpha": 64.41, "beta": 89.5, "gamma": 60.81}, "sites": [["Cu", "1a", 0, 0, 0], ["Ni", "1a", 0.2015, 0.5906, 0.5996], ["Ni", "1a", 0.7191, 0.561, 0.1361], ["As", "1a", 0.5084, 0.9709, 0.5403], ["O", "1a", 0.1446, 0.0777, 0.3243], ["O", "1a", 0.3143, 0.0836, 0.8127], ["O", "1a", 0.4404, 0.4042, 0.3611], ["O", "1a", 0.5792, 0.5245, 0.7875], ["O", "1a", 0.7956, 0.7944, 0.3344], ["O", "1a", 0.9104, 0.778, 0.8061]], "relaxed_in": "r²SCAN+U (U = 3 eV on Cu and 2.4 eV on Ni)", "starting_structure": "a calculated one from the Alexandria database"}, "values": {"filled_shells": {"Cu 3d": {"electrons_per_atom": 9.2, "centre_eV": -3.63, "lower_mark_eV": -5.9, "upper_mark_eV": -1.5}, "Ni 3d": {"electrons_per_atom": 8.1, "centre_eV": -3.12, "lower_mark_eV": -5.7, "upper_mark_eV": -1.2}, "As 4s": {"electrons_per_atom": 0.7, "centre_eV": -9.93, "lower_mark_eV": -10.4, "upper_mark_eV": -5.8}, "As 4p": {"electrons_per_atom": 1.1, "centre_eV": -6.12, "lower_mark_eV": -7.3, "upper_mark_eV": -2.8}, "O 2p": {"electrons_per_atom": 5.0, "centre_eV": -3.54, "lower_mark_eV": -6.9, "upper_mark_eV": -0.8}}, "shares_within_0.3_eV_of_the_valence_band_top_percent": {"O 2p": 68, "Ni 3d": 23, "Cu 3d": 7, "the rest": 3}, "shares_within_0.3_eV_of_the_conduction_band_bottom_percent": {"O 2p": 56, "Ni 3d": 38, "Cu 3d": 2, "As 4p": 1, "the rest": 4}, "shares_of_the_highest_filled_state_percent": {"O 2p": 68, "Ni 3d": 26, "Cu 3d": 3, "the rest": 3}, "shares_of_the_lowest_empty_state_percent": {"O 2p": 55, "Ni 3d": 38, "Cu 3d": 1, "As 4p": 1, "the rest": 4}}, "ground_state": {"method": "r²SCAN+U", "program": "our DFT code", "energy_above_hull_meV_per_atom": 70, "magnetic_order": "antiferromagnetic"}, "notes_on_the_results": {"notes": ["The remaining notes are on the crystal's structure and ground state.", "The electrons with a U may settle in several states, and this is the lowest that a search found in this cell."]}, "run_times": {"this_property": ["Our DFT code, r²SCAN+U single point with density of states (20 atoms, 144 k-points, 1,056-point k-mesh for the density of states, spin-polarised): 4.0 min on 16 vCPUs (AMD EPYC)."]}}